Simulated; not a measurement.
{"formula": "Lu2ZrO5", "space_group": "Cmcm", "property": "point defect", "of": {"defect": "Lu on Zr's site"}, "method": {"name": "r²SCAN supercell at one k-point, searched from several starting structures in PBEsol, corrected for its size, and set against HSE06's band edges", "program": "VASP 6.6.1, with our DFT code for the band edges and the permittivity, and pydefect 0.10.1 for the correction"}, "notes": ["Charges from +1 to −1 were calculated, in a supercell of 80 atoms whose images lie 10.8 Å apart. There, at one mean-value k-point, away from Γ, VASP relaxed nine defect structures with PBEsol, and then, with r²SCAN, the best at each charge that the defect held. A relaxation stops, often at its first step in the second functional, once it is predicted to gain under 4 meV more in the first or 8 meV in the second, and that gain is counted. One that runs out of steps may have up to 50 meV left. The size correction (after Kumagai and Oba) uses a static permittivity of 9.3 to 15.4 by axis.", "This Lu has no valence electron left to give once the defect's charge is −1, so at +1 the further holes are on the host's atoms. Only the nearest neighbours are listed, so longer bonds may be left out.", "The remaining notes are on the crystal's structure and ground state.", "The gap in r²SCAN is typically 20 to 30% too narrow, by our tests."], "caution": "Some of these results are doubtful; see the notes after them.", "values": {"stable_charges": null, "transition_levels": null, "formation_energy_with_fermi_level_at_valence_band_top_eV": null, "formation_energy_with_fermi_level_in_mid_gap_eV": null}, "structure": {"cell": {"a": 4.059, "b": 10.937, "c": 10.772}, "sites": [["Lu", "8f", 0, 0.1397, 0.0641], ["Zr", "4c", 0, 0.8201, 0.25], ["O", "4c", 0, 0.2556, 0.25], ["O", "8f", 0, 0.0481, 0.6182], ["O", "8f", 0, 0.2948, 0.5828]], "relaxed_in": "r²SCAN", "starting_structure": "a calculated one, made by putting other elements into a structure from the Materials Project or the Crystallography Open Database and relaxing it with the learned potential PET-OMat"}, "ground_state": {"method": "r²SCAN", "program": "our DFT code", "energy_above_hull_meV_per_atom": 37, "magnetic_order": "none"}, "notes_on_the_results": {"notes": ["The band edges are HSE06's, by our DFT code, 5.8 eV apart. Aligned by the mean electrostatic potential, HSE06's valence-band top lies 0.92 eV below r²SCAN's, and its conduction-band bottom 0.33 eV above r²SCAN's, whose gap is 4.55 eV with the supercell's settings. Unless it is said below, a deep level stays put while those edges move, so its depth changes by that edge's shift.", "The defect's levels aren't settled, since r²SCAN puts Lu's 4f levels so high that they make much of the valence-band top, and would take a hole that belongs elsewhere.", "What follows is what came out all the same, and none of it is settled. As the Fermi level rises through the gap, the defect's charge goes from +1 to 0, then −1. (+1/0) isn't settled: it comes out 0.62 eV above the valence-band top and 5.18 eV below the conduction-band bottom, but would move towards the trapped hole's level by as much as that one is too deep. The crossing (+1/−1) doesn't depend on that, and lies 0.80 eV above the valence-band top. (0/−1) lies 0.99 eV above the valence-band top and 4.81 eV below the conduction-band bottom: its hole traps itself on a pair of O that were 2.99 Å apart. That comes from the closed shell's own orbital, counted from the band edge, which avoids the self-interaction that spreads such a carrier. This level moves with that edge, so HSE06's shift is no part of its depth. In our tests a carrier that spreads this far over its neighbours came out 0.2 to 0.3 eV too deep in a cell of the usual size.", "At a charge of −1, it has 6 O at 2.11 to 2.28 Å, where Zr had 6 O at 2.02 to 2.20 Å. At a charge of +1, it has 6 O at 2.15 to 2.19 Å, where Zr had 6 O at 2.02 to 2.20 Å, and 2 O atoms have moved 0.7 to 0.8 Å off their sites, and two O have formed a bond of 1.50 Å. At a charge of 0 the defect has the trapped hole. It is shared by two O, which close from 2.99 to 2.81 Å and hold 28% and 26% of its orbital.", "Formation energy, not settled: −0.17 eV with the Fermi level in mid-gap (1.12 eV at the valence-band top and −3.07 eV at the conduction-band bottom), under the conditions of growth that favour the defect most, with chemical potentials, counted from the elements at 0 K, of −8.00 eV for Lu and −9.14 eV for Zr, in equilibrium with O₂ gas at 1000 K and 1 bar, solid Lu₂O₃ from the Materials Project and solid Lu₄Zr₃O₁₂ from the Materials Project. Under the conditions that favour it least, it costs 2.22 eV more. Where the energy is below zero, the defect would form until it had moved the Fermi level. These energies put the crystal 37 meV per atom above its competing phases of other formulas, so it is taken as level with them, which narrows the chemical potentials' range or fixes them.", "At a charge of 0 the defect can capture an electron from the conduction-band bottom, which frees 4.81 eV. Its luminescence isn't settled, since its levels aren't, so these numbers are only for information. The atoms then move, by 2.0 amu^½ Å in mass-weighted distance, and give 0.77 eV to phonons, so the emission peaks at 4.04 eV. Of that relaxation, 0.33 eV is the correction for the cell's size, mostly for the ions' polarisation beyond it. The motion and its forces are only those within the cell. By the forces that set off that motion, the phonons' mean energy is 56 meV, and so the Huang–Rhys factor is 14. That makes the band 0.49 eV wide at half its height in the cold, and 0.55 eV at 300 K. The two states' parabolas cross 5.3 eV up, which is the classical barrier to capture without light. Any error in HSE06's gap passes into these energies."], "on_the_method": {"known_error": "This sort of defect wasn't checked systematically, but donors' levels deeper than 0.1 eV were 0.4 eV from measured ones on average, and anion vacancies' 0.6 eV; formation energies were 0.5 eV off for Schottky and Frenkel pairs, nearly all in halides, and a like calculation of neutral oxygen vacancies was 0.8 eV off."}}, "run_times": {"this_property": ["Our DFT code, r²SCAN single point (16 atoms, 48 k-points): 6 s on 4 vCPUs (AMD EPYC 9R45).", "Our DFT code, HSE06 single point with band energies (16 atoms, 24 k-points, bands at 3 k-points): 78 s on 16 vCPUs (AMD EPYC).", "Our DFT code, r²SCAN single point with band energies (16 atoms, 96 k-points, bands at 4 k-points): 17 s on 4 vCPUs (AMD EPYC).", "Our DFT code, r²SCAN DFPT Γ-point phonons, permittivity and Born charges with their ground state (16 atoms, 48 k-points, further k-points of its own for the field's response): 3.4 min on 4 vCPUs (Intel Xeon Platinum 8488C).", "pydefect, finite-size charge corrections, 17 runs: 2 to 5 s each on 4 vCPUs (AMD EPYC), summing to 53 s.", "Its runs, timed or not, include those on the perfect crystal, and any on an element, but not those behind its hull of competing phases."]}}